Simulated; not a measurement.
{"formula": "Cu8In3Sn", "space_group": "R3m", "property": "Mössbauer parameters", "of": {"nucleus": "119Sn"}, "method": {"name": "r²SCAN", "program": "dft", "known_error": "In our tests its isomer shifts missed 27 measured ones by 0.12 mm/s on average, and its splittings were typically a quarter off, and too large for tin(II)."}, "notes": ["The parameters are for atoms at rest. Velocities are for the γ ray of 23.87 keV. The splitting has the sign of eQVzz, for the excited level's tabulated quadrupole moment Q of −132 mb (Stone, IAEA, INDC(NDS)-0833, 2021).", "The isomer shift is against CaSnO₃ or SnO₂, from the density at the nucleus by a straight line that is fitted to the measured shifts of 27 sites. How well it ranks similar crystals hasn't been tested.", "Spin–orbit coupling is left out, which can move the gradients at and beside In and Sn. In our tests it moved some heavy elements' by next to nothing, and Bi's in Bi₂Se₃ by over half.", "The remaining notes are on the crystal's structure and ground state.", "r²SCAN puts grey tin, the reference for Sn, about 0.1 eV per atom too far below white tin, the metal (against the real difference in Mehl et al., arXiv:2010.07168). So a metal's formation energy can be about 0.1 eV too high for each Sn atom, as our fit to measured intermetallics also finds, with a wide scatter. That changes its energy above the hull only where elemental Sn is a competing phase."], "values": {"sites": {"Sn": {"isomer_shift_mm_per_s": 2.0, "quadrupole_splitting_mm_per_s": 0.02}}}, "structure": {"cell": {"a": 5.007, "c": 24.495}, "sites": [["Cu", "3a", 0, 0, 0], ["Cu", "3a", 0, 0, 0.5], ["Cu", "9b", 0.1666, 0.8334, 0.0833], ["Cu", "9b", 0.1665, 0.8335, 0.5831], ["In", "3a", 0, 0, 0.1857], ["In", "3a", 0, 0, 0.6892], ["In", "3a", 0, 0, 0.8132], ["Sn", "3a", 0, 0, 0.3118]], "relaxed_in": "r²SCAN", "starting_structure": "a calculated one from the Alexandria database"}, "ground_state": {"method": "r²SCAN", "program": "dft", "energy_above_hull_meV_per_atom": 26, "magnetic_order": "none"}, "notes_on_the_results": {"notes": ["At Sn, a coarser mesh of k-points changes the quadrupole splitting by 0.01 mm/s.", "So its gradient, in 10²¹ V/m², isn't given as a value: Vzz = −0.28 along c (towards a neighbouring In) and η = 0.", "By Löwdin's projections, Sn's valence shell holds 1.49 s and 2.93 p electrons, of which the p orbital along the axis of Vzz holds 0.98 electrons, and the two across it 0.98 each on average. These counts move charge from anions to cations, so they compare only between sites with like neighbours, and to about 0.03 electron. In our tests an imbalance of under 0.2 electron followed the gradient poorly. In a few test crystals an s electron was worth about +3.6 mm/s of shift, and a p electron −0.4."]}, "run_times": {"this_property": ["r²SCAN single point with electric field gradients (12 atoms, 1,323 k-points): 32 s on 16 vCPUs (AMD EPYC).", "r²SCAN single point with electric field gradients (12 atoms, 500 k-points): 44 s on 4 vCPUs (AMD EPYC).", "r²SCAN single point (12 atoms, 500 k-points): 54 s on 4 vCPUs (AMD EPYC).", "Together these used 15 vCPU-minutes."]}}